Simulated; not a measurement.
{"formula": "YAgSeS", "space_group": "P2_1", "property": "lattice thermal conductivity", "of": {"temperature_K": 600}, "method": {"name": "the phonons' Boltzmann equation with three-phonon, four-phonon and isotope scattering, and wave-like tunnelling between branches, on forces from r²SCAN", "program": "The DFT code, phono3py 4.13 and FourPhonon 1.3, with our own scripts for the force constants", "known_error": "In our tests near 300 K, some in PBEsol, crystals that were too anharmonic for this method or had imaginary modes came out at 0.3 to 4 times the measured value."}, "notes": ["Se and S are ordered here on sites with like surroundings, over which a real sample may mix them at random. The conductivity is the ordered model's. Scattering by disorder is left out, so the disordered alloy's may be several times lower, above all where it mixes unlike masses.", "Wavevectors q are in the reciprocal axes of the conventional cell.", "The remaining notes are on the crystal's structure and ground state.", "r²SCAN puts Cu's and Ag's filled d levels too high, so such a compound's gap is typically 0.6 to 1.1 eV too narrow, and can close."], "caution": "Some of these results are doubtful; see the notes after them.", "structure": {"cell": {"a": 4.185, "b": 6.666, "c": 6.667, "beta": 91.06}, "sites": [["Ag", "2a", 0.0009, 0, 0.2519], ["Y", "2a", 0.2267, 0.4922, 0.2648], ["Se", "2a", 0.2782, 0.1967, 0.9499], ["S", "2a", 0.261, 0.7945, 0.5489]], "relaxed_in": "r²SCAN", "starting_structure": "a calculated one from the Open Quantum Materials Database"}, "values": {"conductivity_W_per_m_K": null}, "ground_state": {"method": "r²SCAN", "program": "dft", "energy_above_hull_meV_per_atom": 20, "magnetic_order": "none"}, "notes_on_the_results": {"notes": ["The conductivity isn't settled, since in displacements as large as thermal motion's at 600 K the cubic forces are 31.7% of the harmonic ones, and we trust force constants of the lattice at rest only up to 30%. The fitted force constants give no imaginary phonon.", "Its phonons' widths are on average 9.4% of their frequencies, where we trust this perturbation theory only up to 8%. The solution itself came to 0.80 W/(m K), as a mean over directions. That and the figures below may be far off, and count as no values. In our tests, crystals that were too anharmonic mostly came out at 0.4 to 0.9 times their measured conductivities, but CuI at 4 times. The force constants were fitted to the forces in 178 randomly displaced supercells, with Born charges found by perturbation theory with r²SCAN.", "By direction, the solution came to 0.78 W/(m K) along a, 0.82 along b and 0.79 along c, and its principal values are 0.73, 0.82 and 0.84. The lowest lies 39° from the normal to b and c.", "The heat capacity is 1.76 MJ/(m³ K). In displacements as large as classical thermal motion's, the cubic forces are 32% of the harmonic ones. The strongest bonds set that figure, which says little of a loosely held atom. Over all the modes, most of which carry little heat, the phonons' widths are on average 9.4% of their frequencies. Four-phonon collisions make 25% of the scattering of those that carry the heat.", "Half of the heat is carried by phonons below 34 cm⁻¹, and nine tenths below 135, in a spectrum that reaches 312. Half is carried by free paths of over 7.4 nm, in modes that hold 0.65% of the heat capacity. Half is carried by phonons that are faster than 1.9 km/s, and half by those that live longer than 3.6 ps. These medians follow whichever modes still carry the heat, so more scattering can raise them.", "By frequency, in steps of 20 cm⁻¹ from zero, the shares of the heat are 26, 30, 13, 6, 6, 8, 3, 2, 2 and 1%, with 5% above 200. By branch, counted from the lowest at each wavevector, the first 6 carry 25, 21, 15, 7, 1 and 1%, and the other 18 together 28%.", "These are the 8 modes with the largest shares of the heat on this mesh of 1,215 wavevectors, each with its number of equivalent wavevectors, its frequency, speed and lifetime, and their joint share: branch 1 at q = (1/15, 0, 0), ×2, 12 cm⁻¹, 2.2 km/s, 60 ps, 3.5%; branch 2 at q = (1/15, 0, 0), ×2, 13 cm⁻¹, 2.2 km/s, 56 ps, 3.3%; branch 1 at q = (0, 1/9, 0), ×2, 13 cm⁻¹, 2.3 km/s, 49 ps, 3.1%; branch 3 at q = (1/15, 0, 0), ×2, 21 cm⁻¹, 3.8 km/s, 18 ps, 3.1%; branch 1 at q = (0, 0, 1/9), ×2, 13 cm⁻¹, 2.2 km/s, 47 ps, 2.9%; branch 1 at q = (1/15, 1/9, 0), ×4, 16 cm⁻¹, 2.0 km/s, 27 ps, 2.2%; branch 2 at q = (0, 1/9, 1/9), ×4, 18 cm⁻¹, 2.1 km/s, 23 ps, 2.1%; branch 3 at q = (0, 0, 1/9), ×2, 23 cm⁻¹, 3.9 km/s, 10 ps, 1.9%. The modes nearest Γ also stand for the longer waves that the mesh misses, so their shares, and those of the lowest frequencies, depend on the mesh. The four-phonon rates are sampled at random, so the lifetime and share of a mode that is scattered mostly that way can be far off.", "It would be 26% higher without four-phonon scattering, the same with one isotope of each element, and the same by relaxation times. Tunnelling between modes gives 30% of it, or 0.24 W/(m K), which is left out of the shares of the heat above. Our own correction for the longest sound waves, which phono3py's mesh samples poorly, gives 10% of the conductivity. In grains of 100 nm, whose walls scatter every phonon, it is 0.69 W/(m K), or 86% as much. That includes 0.24 W/(m K) of tunnelling, which was calculated again with the walls' scattering added to the modes' widths. Of the heat in those grains, tunnelling aside, half is carried below 44 cm⁻¹ and nine tenths below 147, and the lowest three branches carry 53%. With tunnelling, the conductivity within such a grain is 0.64 W/(m K) along a, 0.73 along b and 0.70 along c. Tunnelling isn't calculated again for the mean values without four-phonon scattering and with one isotope of each element, but is held at 0.24 W/(m K).", "By the fitted force constants, the lowest optical mode at Γ is 36 cm⁻¹, moving the atoms mostly along a, with 93% of its kinetic energy on Ag; and the lowest mode of the waves that double the cell, at q = (1/2, 0, 0), is 34 cm⁻¹, moving the atoms mostly along a, with 95% of its kinetic energy on Ag. Under 40 cm⁻¹ the fit can be off by tens of cm⁻¹, and can hide a weak instability. A mode can be low because its atoms are heavy, so these shares needn't show which atom is held most loosely.", "At 600 K its phonons are strongly damped. Heat then also shifts their frequencies, which is left out, and can change the value by a third or more.", "A separate calculation of its harmonic spectrum, by frozen waves, found no imaginary mode at its own wavevectors."]}, "run_times": {"this_property": ["Drawing of randomly displaced supercells: 1 s on 4 vCPUs (AMD EPYC).", "r²SCAN single point, 120 runs: from 7 s (40 atoms, 2×2×2 k-mesh) to 22 s (40 atoms, 3×3×3 k-mesh) on 16 vCPUs (AMD EPYC), summing to 23 min.", "r²SCAN single point, 62 runs: from 17 s (24 atoms, 12 k-points) to 30 s (24 atoms, 18 k-points) on 4 vCPUs (AMD EPYC), summing to 26 min.", "r²SCAN DFPT permittivity and Born charges with their ground state (8 atoms, 128 k-points, further k-points of its own for the field's response): 32 s on 16 vCPUs (AMD EPYC).", "phono3py and FourPhonon, phonon Boltzmann transport with three-phonon scattering and randomly sampled four-phonon processes, after a fit of force constants to given forces (8 atoms, 1,215 three-phonon q-points): 6.2 min on 16 vCPUs (AMD EPYC).", "Together these used 9.7 vCPU-hours."]}}